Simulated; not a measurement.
{"formula": "LiSrGdS3", "space_group": "C2/m", "property": "Mössbauer parameters", "of": {"nucleus": "155Gd"}, "method": {"name": "r²SCAN", "program": "dft", "known_error": "In our tests its isomer shifts missed 17 measured ones by 0.02 mm/s on average, of a range of 0.7."}, "notes": ["The parameters are for atoms at rest. Velocities are for the γ ray of 86.5 keV. The coupling is eQVzz, for the ground level's tabulated quadrupole moment Q of +1270 mb (Stone, IAEA, INDC(NDS)-0833, 2021).", "The isomer shift is against a source in SmPd₃, from the density at the nucleus by a straight line that is fitted to the measured shifts of 17 sites. Thirteen of those sites are in closely related silicides, and none is in an oxide. In our tests on three metals, Vzz was 0.4 to 1.6 times the measured one.", "Spin–orbit coupling is left out, which can move the gradients at and beside Gd. In our tests it moved some heavy elements' by next to nothing, and Bi's in Bi₂Se₃ by over half.", "The gradients are those of the magnetic state, whose order, uneven filling of the orbitals or slight distortion can give a site a gradient or an asymmetry that the structure's symmetry forbids.", "The remaining notes are on the crystal's structure and ground state.", "The gap in r²SCAN is typically 20 to 30% too narrow, by our tests.", "r²SCAN can choose the wrong magnetic order, or give one to a crystal that really has none."], "structure": {"cell": {"a": 17.068, "b": 3.995, "c": 8.344, "beta": 104.28}, "sites": [["Li", "4i", -0.0003, 0, 0.7006], ["Sr", "4i", 0.3667, 0, 0.9348], ["Gd", "4i", 0.3344, 0, 0.4103], ["S", "2a", 0, 0, 0], ["S", "2d", 0, 0.5, 0.5], ["S", "4i", 0.1669, 0, 0.3581], ["S", "4i", 0.1751, 0, 0.8175]], "relaxed_in": "r²SCAN", "starting_structure": "a calculated one from the Open Quantum Materials Database"}, "values": {"sites": {"Gd": {"isomer_shift_mm_per_s": 0.5, "quadrupole_coupling_mm_per_s": -0.89, "Vzz_1e21_V_per_m2": -2.02, "asymmetry": 0.54, "Vzz_axis": "along b"}}}, "ground_state": {"method": "r²SCAN", "program": "dft", "energy_above_hull_meV_per_atom": 0, "magnetic_order": "antiferromagnetic"}, "notes_on_the_results": {"notes": ["No hyperfine field is given, since in our tests at Eu and Gd its contact part was 3 to 8 times the whole measured field."]}, "run_times": {"this_property": ["r²SCAN single point with electric field gradients (12 atoms, 160 k-points, spin-polarised): 31 s on 16 vCPUs (AMD EPYC)."]}}